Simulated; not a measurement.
{"formula": "Co5Pt7", "space_group": "Cm", "property": "surface energy and work function", "of": {"face": "(3 1 -3)", "terminations": ["Co5Pt7, with Co5Pt7 at 2.20 Å beneath it as cut", "Co5Pt7, with Co5Pt7 at 2.20 Å beneath it as cut"]}, "method": {"name": "r²SCAN on a slab", "program": "dft", "known_error": "In our r²SCAN tests on four faces of Fe and Ni, work functions were 0.25 to 1.0 eV too low, and Fe's mean surface energy matched measurement; other magnets' are untested."}, "notes": ["The slab was started in the crystal's magnetic order, and no other was tried at the face.", "The surface stress is rough: in our test on one face of a metal, it went from 0.8 to 1.9 N/m with the mesh and the thickness.", "The moments are sizes, for each element's outermost atoms, however deep those lie. Each is within a sphere whose radius is about 0.4 of its atom's shortest bond, so a change in that bond at the face changes the value by that alone.", "The slab's two sides end in the same planes, but their atoms may lie differently, so its energy and stress are their means, and any pair of numbers has one for each.", "The slab is bare and stoichiometric. A learned potential (PET-OMat) chose its cut and starting positions, from which r²SCAN relaxed it, with its middle held. A reconstruction may have been missed, and no other thickness was tried.", "The values leave out spin–orbit coupling.", "The remaining notes are on the crystal's structure and ground state.", "r²SCAN puts the magnetic metals Cr, Fe and Co too low in energy beside many of their compounds, so one that has been made can seem unstable, most of all where that element is among its competing phases.", "r²SCAN can give a metal moments that are too large, or that the real one lacks, and can choose the wrong order."], "structure": {"cell": {"a": 11.295, "b": 3.819, "c": 8.528, "beta": 116.19}, "sites": [["Co", "2a", 0, 0, 0], ["Co", "2a", 0.0718, 0, 0.7607], ["Co", "2a", 0.1746, 0, 0.5193], ["Co", "2a", 0.4141, 0, 0.7548], ["Co", "2a", 0.8354, 0, 0.517], ["Pt", "2a", 0.2523, 0, 0.2719], ["Pt", "2a", 0.3373, 0, 0.0049], ["Pt", "2a", 0.504, 0, 0.5255], ["Pt", "2a", 0.5885, 0, 0.2692], ["Pt", "2a", 0.6544, 0, -0.004], ["Pt", "2a", 0.7564, 0, 0.7538], ["Pt", "2a", 0.9193, 0, 0.2638]], "relaxed_in": "r²SCAN", "starting_structure": "a calculated one from the Alexandria database", "slab": {"atoms": 60, "thickness_A": 11.0, "surface_cell": {"a": 8.04, "b": 9.74, "gamma": 73.6}}}, "values": {"mean_surface_energy_J_per_m2": 1.77, "work_function_eV": [5.18, 5.17], "mean_tensile_surface_stress_averaged_over_directions_N_per_m": 2.8, "outer_atoms_move_out_from_slab_middle_A": [{"Pt": {"least": -0.07, "greatest": 0.05}, "Co": {"least": -0.19, "greatest": -0.09}}, {"Pt": {"least": -0.1, "greatest": 0.06}, "Co": -0.12}], "moment_within_spheres_of_topmost_atoms_μB": [{"Pt": 0.27, "Co": 2.23}, {"Pt": 0.31, "Co": 2.24}], "their_moment_within_spheres_in_the_crystal_μB": [{"Pt": 0.31, "Co": 2.18}, {"Pt": 0.36, "Co": 2.19}]}, "ground_state": {"method": "r²SCAN", "program": "dft", "energy_above_hull_meV_per_atom": 44, "magnetic_order": "ferromagnetic"}, "notes_on_the_results": {"notes": ["The cut breaks 23.9 Co–Pt (2.54 to 2.85 Å), 16.0 Pt–Pt (2.65 to 2.85 Å) and 8.0 Co–Co (2.51 to 2.77 Å) bonds per nm², for the two new faces together."]}, "run_times": {"this_property": ["The learned potential PET-OMat, first guess at the structure, which DFT may not use (12 atoms): 8 s on 4 vCPUs (Intel Xeon).", "The learned potential PET-OMat, screening and relaxations of candidate slabs, 3 runs (at most 96 atoms): from 49 s (1 face) to 3.0 min (16 faces) on 16 vCPUs, summing to 5.1 min.", "r²SCAN relaxation in a fixed cell, 2 runs (spin-polarised, cell with vacuum): 3.2 min (24 atoms, 100 k-points, 5 steps) and 11 min (60 atoms, 20 k-points, 6 steps) on 16 vCPUs (AMD EPYC).", "r²SCAN single point, 5 runs (spin-polarised): from 3.8 min to 18 min (both of those: 12 atoms, 1,260 k-points) on 16 vCPUs, summing to 48 min.", "r²SCAN relaxation in a fixed cell (60 atoms, 20 k-points, spin-polarised, cell with vacuum, 5 steps): 13 min on 16 vCPUs (AMD EPYC).", "r²SCAN single point (60 atoms, 42 k-points, spin-polarised, cell with vacuum): 10 min on 16 vCPUs (AMD EPYC).", "Together these used 24 vCPU-hours.", "These runs were for 3 cuts of its faces together."]}}